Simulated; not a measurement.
{"subject": "Diffusion of one Ru adatom on one layer of pseudomorphic Au on W(110)", "series": ["Adatoms on one layer of pseudomorphic Au on W(110), in which the adatom changes", "Ru adatoms on W(110), with a pseudomorphic cap beneath them, in which the cap changes"], "substrate": "The cell has Au₁₆W₄₈ and one adatom, in 10.95 × 10.95 Å at 109°, and is 22.2 Å high. It was cut from the bcc crystal (a = 3.162 Å in r²SCAN+rVV10), with close-packed rows along x, and its lowest 32 atoms are held. The added element's arrangement is a chosen model, begun on the sites that continue the metal's own stacking, and wasn't compared with others, such as mixed, clustered or misfitted ones. The clean slab was relaxed in each semilocal method, also from one random shake, after which it distorted by up to 0.51 Å in r²SCAN+rVV10 (which lowers the cell by 0.55 eV). Each method keeps its own lowest structure, and the others' began from r²SCAN+rVV10's. No other reconstruction was tried, whatever the real face does.", "method": {"r²SCAN+rVV10": "Plane-wave PAW in the DFT code, with a cutoff of 450 eV (the middle of a smooth one), 3 × 3 k-points centred on Γ, Gaussian smearing of 0.15 eV extrapolated to zero, and a dipole correction. Spin is collinear, with a free moment. Each site and saddle is converged to 0.03 eV/Å on DFT's own forces, and each saddle's DFT curvature along its path is negative or nearly zero, unless a doubt says otherwise. Forces had an SCF tolerance of 1e-6 eV an atom, which is looser than the default. Each energy had the default, and the program's search for lower electronic states.", "PBEsol": "Converged in the same way at its own lattice constant (-0.2%), with a cutoff of 420 eV. Its points began at r²SCAN+rVV10's, and it had no search of its own for other sites or paths.", "RPBE": "Converged in the same way at its own lattice constant (+1.1%), with a cutoff of 420 eV. Its points began at r²SCAN+rVV10's, and it had no search of its own for other sites or paths.", "search": "The learned potential PET-MAD-S v1.6.0 and then PET-OMat-S v1.0.0, corrected to this case's 24 r²SCAN+rVV10 points, proposed the structures. From 9 unlike places it found 1 site and traced 2 paths between sites, and 2 exchanges with one surface atom, of which DFT followed the lowest if it came within about 0.6 eV of the hops. Every energy here is DFT's, but which sites a saddle joins, and the stability of each point in other directions, rest on that corrected potential.", "left_out": "The energies have no zero-point or thermal part, and no spin–orbit coupling. The cell is neutral, and the surface has no defects but those named."}, "known_errors": ["No measurement on a strained, capped, alloyed or partly covered metal was compared. Against 87 measured barriers on flat faces, mostly of metals, r²SCAN+rVV10's median error is 26% (0.08 eV), more often too high than too low, which misses our mark of 20%. Between cases that share an adatom or a substrate and differ by over 0.1 eV, it has the right order in 169 of 186 pairs, with a mean error of 47% of the mean difference. The measurements have errors too, and those of different laboratories sometimes differ severalfold. On the 67 that all three have, the median errors are 25% in r²SCAN+rVV10, 26% in PBEsol and 19% in RPBE.", "Against 26 measured adsorption energies of metal atoms, nearly all on metals, r²SCAN+rVV10's median error is 26% (0.53 eV; always guessing the measured median gives 15%), and it binds too strongly in 21. That misses our mark of 10%.", "A harder search from other starts, begun on another potential, was made for 24 random cases of this sort. It changed none of 31 barriers by over 0.03 eV, and 2 more had a value in only one of the searches. Rearranged structures are only met by chance, and it met one over 0.1 eV below the usual search's lowest in 1 of those cases. In one its lowest site was 1.6 eV (20%) higher.", "In 15 random cases on flat metals, two more layers with a finer k-mesh and more vacuum changed barriers by a mean of 0.01 eV (2% of their mean size) and at most 0.03 eV, and adsorption energies by a mean of 0.04 eV (1% or less of their mean size) and at most 0.14 eV. In 1 case the larger cell gave no barrier. In one more the two cells' lowest sites were unlike structures, 2.8 eV apart.", "In 11 random cases on flat metals, a wider cell changed barriers by a mean of 0.01 eV (3% of their mean size) and at most 0.07 eV, and adsorption energies by a mean of 0.04 eV (1% of their mean size) and at most 0.11 eV. In one more the two cells' lowest sites were unlike structures, 1.1 eV apart."], "meanings": "An adsorption energy is from the clean slab and the free atom, and is negative where the atom binds. A barrier for hopping is the highest saddle on the lowest route that was found from the adatom's lowest site to a copy of it, less that site's energy. A structure counts as rearranged, and not as a site, if an atom of the slab has left its place, or if the adatom lies over 2 Å below where it would touch the slab from above (by covalent radii). In an exchange the adatom takes a surface atom's place, and that atom becomes the adatom. Its barrier also counts from the lowest site.", "energies_eV": {"barrier for hopping, in the easiest direction": {"r²SCAN+rVV10": 0.45, "PBEsol": 0.529, "RPBE": 0.393}, "barrier for exchange with a surface atom": {"r²SCAN+rVV10": 0.597, "PBEsol": 0.687, "RPBE": 0.3}, "adsorption energy": {"r²SCAN+rVV10": -3.616, "PBEsol": -4.11, "RPBE": -2.806}, "energy after an exchange, from the adatom's lowest site": {"r²SCAN+rVV10": -2.635}}, "agreement_between_methods": ["The barrier for hopping spans 0.136 eV among these 3 methods, or 30% of their mean size.", "The adsorption energy spans 1.304 eV among these 3 methods, or 37% of their mean size.", "Of the easiest hop and exchange, the easiest hop is lower in r²SCAN+rVV10 and PBEsol, while exchange is lower in RPBE.", "They agree on the sign of each energy that more than one of them gives."], "rates_per_second": {"about": "At 25, 100, 250 and 400 °C, for crossing one copy of that saddle from the site that its barrier counts from, by transition-state theory with no tunnelling or recrossing. Every method takes r²SCAN+rVV10's prefactors, which treat the adatom alone, on a held slab, as a quantum harmonic oscillator. The prefactors haven't been checked against measurements, and an error of 0.1 eV in a barrier changes a rate 49-fold at 25 °C and 5.6-fold at 400 °C.", "hopping, in the easiest direction": {"prefactor": "2.6e12, 2.6e12, 2.6e12, 2.6e12 (from vibrations of 2.3, 3.6 and 4.8 THz at the site, and 3.2 and 4.9 THz across the saddle)", "r²SCAN+rVV10": "6.4e4, 2.1e6, 1.2e8, 1.1e9", "PBEsol": "2.9e3, 1.8e5, 2.0e7, 2.8e8", "RPBE": "5.8e5, 1.3e7, 4.2e8, 2.9e9", "fastest_over_slowest": "2.0e2, 69, 20, 10"}, "exchange with a surface atom": {"prefactor": "2.6e12, 2.6e12, 2.6e12, 2.6e12 (assumed to be that for hopping in the easiest direction, so these rates may be tenfold off or more)", "r²SCAN+rVV10": "2.1e2, 2.2e4, 4.5e6, 8.7e7", "PBEsol": "6.3e0, 1.3e3, 6.2e5, 1.8e7", "RPBE": "2.2e7, 2.3e8, 3.3e9, 1.4e10", "fastest_over_slowest": "3.5e6, 1.7e5, 5.3e3, 7.9e2"}}, "routes_in_r²SCAN+rVV10": {"barrier for hopping, in the easiest direction": "Routes of this height span the whole plane. On the corrected potential one of them has 1 move, of 2.7 Å, and advances by (-2.7, 0.0) Å.", "barrier for exchange with a surface atom": "On the corrected potential the Au atom that is pushed out ends 2.8 Å from where the adatom was, along [001]."}, "sites_and_saddles_in_r²SCAN+rVV10": {"lowest site": {"place": "a long bridge (the lattice's own site)", "nearest_neighbours_A": "2 Au at 2.61, 1 Au at 2.79, 1 Au at 2.80", "height_over_the_clean_slab's_outermost_atom_A": 1.88, "most_displaced_atom_of_the_slab": "Au, by 0.19 Å", "adatom's_Bader_charge_e": 0.35, "adatom's_Hirshfeld_moment_muB": 2.72, "cell's_moment_muB": 2.63, "change_in_the_work_function_eV": -0.39, "atoms_around_the_adatom_A": "Ru 0.00 0.00 0.00; Au 1.02 1.44 -1.92; Au -1.02 -1.44 -1.92; Au -1.74 1.23 -1.80; Au 1.72 -1.22 -1.84; W -0.40 0.28 -4.21"}, "saddle of the hop": {"energy_over_the_lowest_site_eV": 0.45, "place": "a short bridge", "nearest_neighbours_A": "1 Au at 2.57, 1 Au at 2.58", "height_over_the_clean_slab's_outermost_atom_A": 2.02, "most_displaced_atom_of_the_slab": "Au, by 0.22 Å", "adatom's_Bader_charge_e": 0.34, "adatom's_Hirshfeld_moment_muB": 2.85, "cell's_moment_muB": 2.62, "change_in_the_work_function_eV": -0.48, "adatom's_rough_share_of_the_motion_along_the_path": 0.95, "atoms_around_the_adatom_A": "Ru 0.00 0.00 0.00; Au -0.54 1.32 -2.14; Au 0.55 -1.37 -2.12; Au 2.19 1.14 -1.88; Au -2.15 -1.32 -1.88; Au -3.26 1.18 -2.01; Au 3.31 -1.36 -2.01"}, "saddle of the exchange": {"energy_over_the_lowest_site_eV": 0.597, "nearest_neighbours_A": "1 Au at 2.55, 1 Au at 2.64, 1 Au at 2.67, 1 Au at 2.69", "height_over_the_clean_slab's_outermost_atom_A": 1.77, "most_displaced_atom_of_the_slab": "Au, by 1.91 Å, with its neighbours 1 Ru at 2.55, 1 Au at 2.73, 2 Au at 2.74 Å", "adatom's_Bader_charge_e": 0.42, "adatom's_Hirshfeld_moment_muB": 2.74, "cell's_moment_muB": 2.6, "change_in_the_work_function_eV": -0.2, "adatom's_rough_share_of_the_motion_along_the_path": 0.3, "atoms_around_the_adatom_A": "Ru 0.00 0.00 0.00; Au -1.42 -2.11 -0.20; Au 1.11 1.54 -1.83; Au -1.63 1.18 -1.75; Au 1.62 -1.15 -1.81; W -0.29 0.32 -4.08; Au -3.47 -1.25 -1.81; Au 0.04 -3.69 -1.86"}, "end of the exchange": {"energy_over_the_lowest_site_eV": -2.635, "nearest_neighbours_A": "1 W at 2.51, 1 W at 2.52, 1 W at 2.60, 1 Au at 2.65, 1 Au at 2.72, 1 Au at 2.73", "height_over_the_clean_slab's_outermost_atom_A": -0.4, "most_displaced_atom_of_the_slab": "Au, by 2.29 Å, with its neighbours 1 Ru at 2.65, 1 Au at 2.75, 1 Au at 2.84, 1 Au at 2.97 Å", "place": "in the place of the atom that it pushed out", "adatom's_Bader_charge_e": -0.15, "adatom's_Hirshfeld_moment_muB": 0.0, "change_in_the_work_function_eV": -0.08, "atoms_around_the_adatom_A": "Ru 0.00 0.00 0.00; W 0.53 1.56 -1.90; W -1.31 -1.05 -1.88; W 1.43 -1.03 -1.91; Au -0.62 -1.13 2.32; Au -2.68 -0.08 0.45; Au -0.90 2.55 0.39; Au 0.93 -2.56 0.43; Au 2.74 -0.10 0.43; Au 1.84 2.48 0.45; W -2.22 1.52 -1.91; Au -1.84 -2.72 0.43; W 3.26 1.53 -1.89; W -0.40 -3.63 -1.90; W -0.39 0.24 -4.10"}}, "clean_surface": {"work_function_eV": {"r²SCAN+rVV10": 5.0, "PBEsol": 5.05, "RPBE": 4.74}, "top_layer's_d_band_centre_from_the_Fermi_level_eV": {"r²SCAN+rVV10": {"Au": -4.29}}}, "free_atom": {"moment_muB": {"r²SCAN+rVV10": 4.0, "PBEsol": 4.0, "RPBE": 4.0}}, "run_times": ["r²SCAN+rVV10 relaxation of a bulk metal in the DFT code (1 atoms): 9 s on 8 vCPUs (AMD EPYC).", "r²SCAN+rVV10 relaxation of a clean slab (64 atoms): 449 s on 16 vCPUs (AMD EPYC).", "search for sites and paths on the learned potential PET-MAD-S v1.6.0 (65 atoms): 325 s on 8 vCPUs (AMD EPYC).", "r²SCAN+rVV10 single points that steer the search in the DFT code, 7 runs (65 atoms): 134 to 328 s each on 16 vCPUs (AMD EPYC, Intel Xeon).", "search for sites and paths on the learned potential PET-OMat-S v1.0.0, corrected to the DFT points so far, 4 runs (65 atoms): 127 to 212 s each on 8 vCPUs (AMD EPYC, Intel Xeon).", "r²SCAN+rVV10 points that settle a minimum, and its search for lower states, in the DFT code, 3 runs (65 atoms): 507 to 647 s each on 16 vCPUs (AMD EPYC, Intel Xeon).", "r²SCAN+rVV10 points that settle a saddle, and its search for lower states, in the DFT code, 2 runs (65 atoms): 451 to 839 s each on 16 vCPUs (AMD EPYC, Intel Xeon).", "r²SCAN+rVV10 single point of a clean slab, with the search for lower states, in the DFT code (64 atoms): 470 s on 16 vCPUs (Intel Xeon).", "r²SCAN+rVV10 states of a free atom in the DFT code (1 atoms): 40 s on 8 vCPUs (AMD EPYC).", "r²SCAN+rVV10 single points for the adatom's vibrations in the DFT code, 2 runs (65 atoms): 914 to 1,102 s each on 16 vCPUs (Intel Xeon).", "PBEsol relaxation of a bulk metal in the DFT code (1 atoms): 8 s on 8 vCPUs (AMD EPYC).", "PBEsol relaxation of a clean slab, 2 runs (64 atoms): 27 to 216 s each on 16 vCPUs (AMD EPYC).", "PBEsol single point of a clean slab, with the search for lower states, in the DFT code (64 atoms): 218 s on 16 vCPUs (AMD EPYC).", "PBEsol states of a free atom in the DFT code (1 atoms): 14 s on 8 vCPUs (AMD EPYC).", "PBEsol points that settle a minimum, and its search for lower states, in the DFT code (65 atoms): 1,316 s on 16 vCPUs (Intel Xeon).", "PBEsol points that settle a saddle, and its search for lower states, in the DFT code, 2 runs (65 atoms): 489 to 584 s each on 16 vCPUs (AMD EPYC 9755, Intel Xeon).", "RPBE relaxation of a bulk metal in the DFT code (1 atoms): 7 s on 8 vCPUs (AMD EPYC).", "RPBE relaxation of a clean slab, 2 runs (64 atoms): 28 to 196 s each on 16 vCPUs (AMD EPYC).", "RPBE single point of a clean slab, with the search for lower states, in the DFT code (64 atoms): 236 s on 16 vCPUs (AMD EPYC).", "RPBE states of a free atom in the DFT code (1 atoms): 16 s on 8 vCPUs (AMD EPYC).", "RPBE points that settle a minimum, and its search for lower states, in the DFT code (65 atoms): 285 s on 16 vCPUs (Intel Xeon).", "RPBE points that settle a saddle, and its search for lower states, in the DFT code, 2 runs (65 atoms): 300 to 795 s each on 16 vCPUs (AMD EPYC, Intel Xeon)."]}